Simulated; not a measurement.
{"material": "amorphous Al₂O₃", "defect": "Sc in place of Al", "method": "These results are calculated by density functional theory, in the hybrid HSE06 unless a key names another functional. The film is modelled by 6 periodic cells, with no surface, which were chosen from 8 for a low energy and a wide gap. First the learned potential PET-MAD-S 1.6 quenched them from the melt at about 60 K/ps, with springs to keep hot anions from pairing. r²SCAN then aged each by keeping whichever of over 100 local disturbances lowered it, and r²SCAN+rVV10 relaxed it to zero stress. Plain r²SCAN then relaxed its atoms once more. Each site is a random Al atom of a cell. The film only relaxes about the defect, and isn't melted or annealed with it, so an impurity that was there during growth may be bonded otherwise. Our plane-wave PAW DFT code relaxed each charge at fixed volume and spin, first in r²SCAN (500 eV) from distorted starts and from the neighbouring charges' structures, and then in HSE06 (450 eV) from the best of those, at the k-point (¼, ¼, ¼), with Γ too for the band edges. Spin–orbit coupling and zero-point motion are left out. Charged cells have Kumagai and Oba's correction, and vertical levels that of Gake et al., both in our own code, with the film's dielectric constants from perturbation theory in r²SCAN, at Γ in one to three of its cells.", "known_error": "In our tests, mostly on vacancies, H and main-group guests in oxides and nitrides, a site's thermodynamic level in HSE06 moved by 0.05 eV in VASP at the same structures (root mean square), by 0.2 in a cell four times as large, and by 0.2 with 60% more starts, which moved a mean of six sites by 0.1. Most hardly moved, and a few by 1 eV or more. Those starts moved HSE06's vertical levels by 0.4 eV, and formation energies in both HSE06 and r²SCAN by 0.2, apart from two sites in Si₃N₄. Where we compared them, HSE06's gaps of such cells lay from about 1.5 eV under measured ones (SiO₂ and AlN) to about 1 over (Nb₂O₅), so whether a level near an edge is in a real film's gap isn't settled.", "check_against_measurements": "In HSE06, eleven vertical levels in amorphous oxides were 0.9 eV from measured absorption, photoemission and detrapping energies (root mean square), which misses our bar of 0.6, though an absorption also has the attraction that these leave out. The error in a change was 1.2 eV, against 2.1 for predicting none. HSE06's thermodynamic levels in two silicate glasses failed against redox potentials in melts: under 80% of pairs were in order, and changes were worse than predicting none. A melt compensates each charge and these cells don't, and the errors follow the defect's charge, by about 1 eV for each unit.", "definitions": "A level is the Fermi level at which two relaxed charges are equal in energy, whatever barrier lies between them. A vertical level keeps the atoms of its first charge, and has no attraction between electron and hole. Each method's edges are its own highest filled and lowest empty levels of the same cell with nothing added. They can be tail states, and they and the film's own traps can lie on the miscoordinated atoms that a fast quench leaves. U is the level at which a charge gains an electron less that at which it loses one. It is given only at sites where every carrier is on or beside the defect, and the spin on the Sc changes in both steps with no bond between anions made or broken, so its mean needn't be the difference of the mean levels. A carrier counts as spread if under about half of it lies in a sphere of 15 atoms' volume. So small a cell can't hold a shallow, hydrogen-like state. A state with no unpaired electron is spin-restricted. Each method has its own state of each charge, which is the lowest that it found, except that one with a spread carrier has to be 0.7 eV lower to count, and one with a carrier trapped elsewhere 0.5 eV. Charges that weren't tried can be lower, as the film itself can trap further carriers. A bond is any contact within 0.45 Å of the covalent radii's sum that no third atom bridges at over 80°. Formation energies have the Fermi level at the method's own valence edge, and exchange atoms with hcp Sc and fcc Al. They leave out what the glass itself gained, where undoing the defect shows a gain. If the Sc held all the change, its formal valence would be the charge plus 3. An atom's spin or share is that in its Voronoi cell.", "charges_tried": ["+1", "0", "−1"], "site": "4 of 6", "place_angstrom": [0.56, 6.94, 4.16], "bonds_of_the_Al_that_was_there_in_r2scan": "O at 1.76, O at 1.78, O at 1.79, O at 1.80 Å", "the_host_cells_atoms_by_number_of_bonds_in_r2scan": {"Al": {"4": 21, "5": 19, "6": 4}, "O": {"2": 3, "3": 55, "4": 8}}, "structure_before_relaxing_made_from_the_r2scan_host": {"lattice_angstrom": [[10.424, -0.027, -0.093], [-0.027, 10.313, 0.183], [-0.093, 0.183, 10.787]], "positions_angstrom": {"Al1": [9.85, 7.89, 7.23], "Al2": [8.38, 10.27, 3.46], "Al3": [8.18, 6.14, 5.24], "Al4": [0.93, 5.05, 7.98], "Al5": [5.69, 5.9, 3.45], "Al6": [1.79, 2.8, 6.66], "Al7": [2.08, 7.62, 9.2], "Al8": [0.08, 8.21, 1.06], "Al9": [9.79, 3.28, 1.02], "Al10": [8.71, 2.98, 4.95], "Al11": [10.12, 2.55, 9.22], "Al12": [8.47, 6.77, 2.45], "Al13": [10.08, 0.54, 0.66], "Al14": [3.24, 4.98, 10.33], "Al15": [7.33, 9.26, 1.21], "Al16": [2.07, 2.69, 1.3], "Al17": [3.7, 8.1, 3.71], "Al18": [0.57, 10.31, 8.27], "Al19": [4.55, 8.71, 7.82], "Al20": [1.11, 3.77, 4.0], "Al21": [7.0, 4.53, 1.14], "Al22": [7.27, 2.22, 7.83], "Al23": [3.09, 0.66, 7.78], "Al24": [1.94, 8.87, 6.0], "Al25": [5.42, 0.74, 9.89], "Al26": [2.8, 9.81, 0.2], "Al27": [8.32, 0.25, 6.35], "Al28": [4.83, 7.76, 10.85], "Al29": [5.78, 5.76, 9.36], "Al30": [1.36, 9.85, 2.83], "Al31": [8.49, 5.01, 8.98], "Al32": [4.83, 2.98, 2.82], "Al33": [5.96, 4.3, 5.68], "Al34": [7.58, 2.14, 2.01], "Al35": [8.29, 9.9, 9.42], "Al36": [4.92, 10.07, 2.38], "Al37": [0.58, 5.84, 0.12], "Al38": [6.44, 8.54, 5.09], "Al39": [7.16, 7.53, 7.83], "Al40": [3.32, 6.19, 6.44], "Al41": [2.79, 5.4, 2.52], "Al42": [4.75, 3.17, 8.2], "Al43": [2.83, 1.24, 3.98], "O44": [5.56, 4.17, 3.92], "O45": [1.97, 10.01, 4.57], "O46": [4.52, 1.31, 3.33], "O47": [7.72, 4.46, 5.35], "O48": [6.88, 5.97, 2.14], "O49": [10.33, 3.52, 5.09], "O50": [4.58, 10.24, 8.76], "O51": [5.96, 8.41, 6.79], "O52": [3.22, 9.2, 2.4], "O53": [8.24, 1.85, 3.64], "O54": [3.39, 2.39, 7.51], "O55": [9.81, 0.73, 9.14], "O56": [4.82, 5.53, 5.99], "O57": [9.09, 9.28, 0.43], "O58": [5.7, 8.5, 1.32], "O59": [8.51, 8.28, 8.72], "O60": [3.24, 8.37, 10.4], "O61": [0.69, 3.5, 2.28], "O62": [7.19, 5.14, 10.3], "O63": [3.4, 7.29, 7.88], "O64": [0.7, 7.7, 10.39], "O65": [2.95, 3.34, 10.73], "O66": [8.33, 1.98, 6.3], "O67": [3.35, 9.64, 6.79], "O68": [8.52, 3.22, 8.68], "O69": [0.81, 8.07, 2.81], "O70": [9.85, 5.92, 7.98], "O71": [3.28, 3.71, 2.51], "O72": [7.43, 0.41, 7.87], "O73": [9.67, 6.57, 1.18], "O74": [8.33, 7.39, 6.39], "O75": [7.07, 5.76, 8.03], "O76": [0.75, 3.31, 8.11], "O77": [4.43, 4.73, 8.86], "O78": [4.77, 5.8, 0.14], "O79": [2.07, 4.93, 6.65], "O80": [6.86, 10.19, 10.44], "O81": [9.73, 9.74, 6.96], "O82": [2.08, 0.24, 9.22], "O83": [9.32, 6.28, 3.92], "O84": [8.41, 3.87, 1.92], "O85": [2.13, 5.55, 0.95], "O86": [8.74, 1.76, 0.73], "O87": [8.11, 8.49, 2.66], "O88": [1.13, 9.77, 0.95], "O89": [5.97, 3.09, 6.9], "O90": [7.7, 9.79, 5.05], "O91": [1.84, 5.76, 9.33], "O92": [1.09, 8.53, 7.98], "O93": [2.3, 2.68, 4.87], "O94": [6.9, 0.36, 2.12], "O95": [0.58, 2.12, 0.19], "O96": [2.08, 1.26, 2.37], "O97": [9.89, 4.59, 10.34], "O98": [0.5, 7.74, 5.73], "O99": [5.18, 9.02, 3.98], "O100": [2.96, 7.53, 5.2], "O101": [1.43, 1.04, 6.93], "O102": [5.89, 2.27, 9.2], "O103": [5.72, 7.63, 9.23], "O104": [1.58, 5.5, 3.81], "O105": [10.02, 0.15, 2.51], "O106": [4.37, 0.39, 0.47], "O107": [6.69, 6.85, 4.54], "O108": [6.06, 3.04, 1.57], "O109": [4.11, 6.49, 2.99], "Sc110": [0.56, 6.94, 4.16]}}, "gap_in_hse06_ev": 5.44, "gap_in_r2scan_ev": 4.34, "levels": [{"charges": "+1/0", "above_valence_edge_in_hse06_ev": 0.54, "below_conduction_edge_in_hse06_ev": 4.9, "above_valence_edge_in_r2scan_ev": -0.27, "notes_on_hse06": ["Here a carrier lies mainly on the film's atoms beyond the defect's first neighbours at charge +1, in a trap that the film has anyway or that the defect made."]}, {"charges": "0/−1", "above_valence_edge_in_hse06_ev": 5.72, "below_conduction_edge_in_hse06_ev": -0.28, "above_valence_edge_in_r2scan_ev": 4.78, "notes_on_hse06": ["Here it lies above the conduction edge, so charge −1 is at best metastable."]}], "vertical_levels": [{"from_charge": "−1", "to_charge": "0", "above_valence_edge_in_hse06_ev": 3.92, "below_conduction_edge_in_hse06_ev": 1.52}], "states_in_hse06": [{"charge": "+1", "unpaired_electrons": 1, "carriers": "some trapped elsewhere in the film", "lowest_of_the_charges_tried_at_fermi_levels": "below 0.54 eV", "formation_energy_in_r2scan_ev": -0.49, "correction_included_in_hse06_ev": 0.37, "bonds_of_the_added_Sc": "O at 1.95, O at 2.01, O at 2.03, O at 2.04, O at 2.26, O at 2.71 Å", "atoms_with_most_spin": [{"atom": "O65", "spin": 0.84, "from_the_added_atom_angstrom": 6.3, "bonds": "Al at 1.82, Al at 1.85 Å"}, {"atom": "O71", "spin": 0.13, "from_the_added_atom_angstrom": 4.7, "bonds": "Al at 1.75, Al at 1.79, Al at 1.93 Å"}], "other_minima": [{"uncorrected_energy_over_this_in_hse06_ev": 0.09, "unpaired_electrons": 1}, {"uncorrected_energy_over_this_in_hse06_ev": 0.24, "unpaired_electrons": 1}], "unpaired_electrons_tried_in_either_method": [1], "starts": {"HSE06": 4, "r²SCAN": 8}, "largest_force_ev_per_angstrom": 0.037, "relaxed_positions_of_atoms_that_moved_over_0.15_angstrom": {"Al1": [9.78, 8.01, 7.35], "Al6": [1.56, 2.56, 6.55], "Al18": [0.56, 10.32, 8.44], "Al24": [1.89, 9.16, 6.01], "Al40": [3.23, 6.33, 6.41], "O49": [10.44, 3.28, 5.21], "O54": [3.24, 2.39, 7.48], "O55": [9.8, 0.81, 9.29], "O56": [4.67, 5.51, 6.02], "O64": [0.77, 7.62, 10.51], "O71": [3.43, 3.63, 2.23], "O79": [1.74, 5.42, 6.49], "O81": [9.58, 9.85, 7.23], "O85": [2.11, 5.37, 0.9], "O92": [0.97, 8.57, 8.23], "O98": [0.42, 8.14, 5.89], "O100": [2.82, 7.61, 5.11], "O101": [1.4, 0.8, 6.87], "O104": [1.79, 5.27, 3.78], "Sc110": [0.79, 6.91, 4.42]}}, {"charge": "0", "unpaired_electrons": 0, "lowest_of_the_charges_tried_at_fermi_levels": "above 0.54 eV", "formation_energy_in_r2scan_ev": -0.76, "bonds_of_the_added_Sc": "O at 1.96, O at 2.00, O at 2.01, O at 2.04, O at 2.26, O at 2.76 Å", "unpaired_electrons_tried_in_either_method": [0], "starts": {"HSE06": 1, "r²SCAN": 8}, "largest_force_ev_per_angstrom": 0.028, "relaxed_positions_of_atoms_that_moved_over_0.15_angstrom": {"Al1": [9.79, 8.01, 7.35], "Al6": [1.56, 2.55, 6.53], "Al18": [0.55, 10.3, 8.43], "Al24": [1.9, 9.2, 5.98], "Al40": [3.24, 6.35, 6.41], "Al43": [2.93, 1.28, 3.83], "O45": [2.02, 10.13, 4.47], "O49": [10.43, 3.28, 5.16], "O54": [3.24, 2.38, 7.45], "O64": [0.76, 7.61, 10.53], "O71": [3.4, 3.62, 2.4], "O79": [1.76, 5.42, 6.5], "O81": [9.58, 9.84, 7.22], "O85": [2.14, 5.4, 0.93], "O92": [0.95, 8.55, 8.26], "O96": [2.17, 1.25, 2.25], "O98": [0.44, 8.16, 5.9], "O100": [2.82, 7.63, 5.11], "O101": [1.39, 0.79, 6.85], "O104": [1.76, 5.29, 3.79], "Sc110": [0.78, 6.93, 4.42]}}, {"charge": "−1", "unpaired_electrons": 1, "carriers": "on or beside the defect", "formation_energy_in_r2scan_ev": 4.03, "correction_included_in_hse06_ev": 0.1, "bonds_of_the_added_Sc": "O at 1.98, O at 2.02, O at 2.05, O at 2.21, O at 2.36, O at 2.54 Å", "atoms_with_most_spin": [{"atom": "Sc110", "spin": 0.29}, {"atom": "Al3", "spin": 0.25, "from_the_added_atom_angstrom": 2.9, "bonds": "O at 1.74, O at 1.76, O at 1.78, O at 1.91 Å"}], "unpaired_electrons_tried_in_either_method": [1], "starts": {"HSE06": 1, "r²SCAN": 8}, "largest_force_ev_per_angstrom": 0.044, "relaxed_positions_of_atoms_that_moved_over_0.15_angstrom": {"Al1": [9.77, 8.02, 7.34], "Al3": [8.38, 6.1, 5.34], "Al4": [0.81, 5.14, 7.89], "Al6": [1.52, 2.56, 6.52], "Al11": [10.09, 2.7, 9.26], "Al18": [0.53, 10.31, 8.44], "Al20": [1.17, 3.62, 3.98], "Al24": [1.93, 9.18, 5.94], "Al40": [3.26, 6.37, 6.44], "Al42": [4.6, 3.19, 8.13], "Al43": [2.93, 1.26, 3.82], "O45": [2.02, 10.13, 4.47], "O49": [10.47, 3.19, 5.17], "O54": [3.22, 2.4, 7.45], "O55": [9.77, 0.82, 9.27], "O59": [8.37, 8.28, 8.8], "O64": [0.81, 7.62, 10.58], "O70": [9.73, 5.96, 8.17], "O71": [3.39, 3.61, 2.4], "O72": [7.28, 0.47, 7.89], "O79": [1.77, 5.47, 6.51], "O81": [9.54, 9.86, 7.26], "O85": [2.09, 5.36, 0.93], "O92": [0.9, 8.56, 8.31], "O96": [2.18, 1.23, 2.24], "O98": [0.43, 8.24, 5.91], "O100": [2.83, 7.64, 5.14], "O101": [1.36, 0.82, 6.88], "O104": [1.77, 5.25, 3.82], "Sc110": [0.71, 6.78, 4.61]}}]}